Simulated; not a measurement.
{"formula": "LaMn2Al10", "space_group": "Cmcm", "property": "electric field gradients and quadrupole couplings", "method": {"name": "r²SCAN", "program": "dft", "known_error": "In our tests on 74 crystals, none a known magnet or with a U, 83 quadrupole couplings lay typically 10% from the measured ones, but small ones can be far off, and in four salts with nearly degenerate d orbitals Fe's Mössbauer splittings were mostly 1.6 to 3 times too large."}, "notes": ["The gradients are for atoms at rest. Vzz is the tensor's principal value of largest size. A coupling is the size of eQVzz/h, for the isotope's tabulated quadrupole moment Q (Stone, IAEA, INDC(NDS)-0833, 2021). A site's number counts its element's sites in the structure's order.", "The gradients are those of the magnetic state, whose order, uneven filling of the orbitals or slight distortion can give a site a gradient or an asymmetry that the structure's symmetry forbids. Where it makes a site's atoms differ, the largest is given. An NQR line leaves out the hyperfine field of that order, which would split it.", "The remaining notes are on the crystal's structure and ground state.", "r²SCAN can give a metal moments that are too large, or that the real one lacks, and can choose the wrong order."], "caution": "Some of these results are doubtful; see the notes after them.", "values": {"sites": {"La": {"Vzz_1e21_V_per_m2": 2.12, "asymmetry": 0.84, "isotope": "139La", "quadrupole_coupling_size_MHz": 10.5, "highest_NQR_line_MHz": 2.09}, "Mn": {"Vzz_1e21_V_per_m2": -1.01, "asymmetry": 0.88, "isotope": "55Mn", "quadrupole_coupling_size_MHz": 8.03, "highest_NQR_line_MHz": 2.16}, "Al1": {"Vzz_1e21_V_per_m2": -2.92, "asymmetry": 0.06, "Vzz_axis": "along b (towards a neighbouring Mn)", "isotope": "27Al", "quadrupole_coupling_size_MHz": 10.3, "highest_NQR_line_MHz": 3.1}, "Al2": {"Vzz_1e21_V_per_m2": 2.23, "asymmetry": 0.06, "Vzz_axis": "at 65° to its shortest bond (to Al)", "isotope": "27Al", "quadrupole_coupling_size_MHz": 7.92, "highest_NQR_line_MHz": 2.37}, "Al3": {"Vzz_1e21_V_per_m2": 3.0, "asymmetry": 0.02, "Vzz_axis": "at 45° to its shortest bond (to Al)", "isotope": "27Al", "quadrupole_coupling_size_MHz": 10.6, "highest_NQR_line_MHz": 3.18}, "Al4": {"Vzz_1e21_V_per_m2": -0.48, "asymmetry": 0.73, "Vzz_axis": "towards a neighbouring Al", "isotope": "27Al", "quadrupole_coupling_size_MHz": 1.71, "highest_NQR_line_MHz": 0.472}, "Al5": {"Vzz_1e21_V_per_m2": 2.38, "asymmetry": 0.59, "Vzz_axis": "at 84° to its shortest bond (to Mn)", "isotope": "27Al", "quadrupole_coupling_size_MHz": 8.44, "highest_NQR_line_MHz": 2.39}}}, "structure": {"cell": {"a": 9.107, "b": 10.352, "c": 9.2}, "sites": [["La", "4c", 0, 0.1197, 0.25], ["Mn", "8d", 0.25, 0.25, 0], ["Al", "8e", 0.231, 0, 0], ["Al", "8f", 0, 0.1633, 0.6003], ["Al", "8f", 0, 0.3785, 0.0475], ["Al", "8g", 0.1495, 0.6274, 0.25], ["Al", "8g", 0.2333, 0.3643, 0.25]], "relaxed_in": "r²SCAN", "starting_structure": "a guess, made by putting other elements into another crystal's structure, and relaxing or resizing it with learned potentials"}, "ground_state": {"method": "r²SCAN", "program": "dft", "energy_above_hull_meV_per_atom": 0, "magnetic_order": "antiferromagnetic"}, "notes_on_the_results": {"notes": ["By Löwdin's projections, Al1's p orbital along the axis of Vzz holds 0.84 electrons, and the two across it 0.67 each on average; Al3's p orbital along the axis of Vzz holds 0.62 electrons, and the two across it 0.78 each on average; Al5's p orbital along the axis of Vzz holds 0.66 electrons, and the two across it 0.80 each on average. These counts move charge from anions to cations, so they compare only between sites with like neighbours, and to about 0.03 electron. In our tests an imbalance of under 0.2 electron followed the gradient poorly.", "At La and Mn, a coarser mesh of k-points may change the gradient by up to a quarter, or by 0.04 × 10²¹ V/m² where it is small.", "Where the asymmetry is near 1, Vzz's sign and axis say little."]}, "run_times": {"this_property": ["r²SCAN single point with electric field gradients, 2 runs (52 atoms, spin-polarised): 56 s (72 k-points) and 73 s (128 k-points) on 16 vCPUs (AMD EPYC).", "r²SCAN single point (52 atoms, 120 k-points, spin-polarised): 97 s on 16 vCPUs (AMD EPYC).", "Together these used 60 vCPU-minutes."]}}